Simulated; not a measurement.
{"material": "amorphous SiO₂/largely crystalline HfO₂ with an oxide layer of 50% In and 50% Sc", "family": "dipole layers between amorphous silica and largely crystalline hafnia", "design": {"dopant": "In", "codopant": "Sc", "share": 50}, "added_cations_1e14_per_cm2": {"In": 3.63, "Sc": 3.63}, "method": "Learned potentials made this structure. NEP89 quenched the two films, and PET-MAD relaxed them, and then, with every mass set to 25 u, melted the middle of the stack at 5000 K, held it at 3200 K for 4.5 ps, cooled it to 1400 K in 9 ps and then to 100 K, and relaxed it. r²SCAN at 500 eV (PAW, Γ point, dipole correction) then relaxed it for up to 12 steps, towards 0.12 eV/Å. Atoms tagged 0 stayed where the potentials put them, and those tagged 2 moved as one body. The undoped stacks' and crystalline oxides' values were calculated beforehand in the DFT code, with the same PAW files. A threshold shift is the vacuum step of a blank, which is the same stack with a layer of HfO₂, less this stack's.", "check_against_measurements": "This method missed its check: for six elements, differences between mean shifts were 0.32 V off, where 0.25 was allowed and predicting no change gives 0.44. That supports a large change's direction, and not its size. The other quantities are unchecked. No measured shift was compared for In. Measured with Sc alone, in other stacks: −0.05 V for a whole film of its oxide, with fixed charge taken out (Adachi et al., ECS Transactions 11(4), 157, 2007).", "limits": "There is no silicon channel, gate metal or fixed charge, and the layer was put at the interface by hand. The potentials have no explicit long-range electrostatics. PET-MAD's energies favour large dipoles more than r²SCAN's do, so it probably exaggerates differences between layers. The slab's free faces can set its gap. The melt's height is fixed by an assumed volume for each oxide, which the added thickness mostly repeats.", "note": "This is one small glass. Its step scatters from glass to glass by 0.6 to 1.2 V, depending on the layer, so only the mean of many is a prediction. A state's shares are as the DFT code divides it among the atoms, and another division would give other shares.", "zero_of_the_shifts": "The blank only adds HfO₂ to HfO₂, which should shift nothing, yet its vacuum step lies 0.26 ± 0.05 V from that of the stack with no layer, for an unknown cause. So the zero of these shifts is unsure by about that much, and those from the blank were mostly more negative than the measured ones. This layer's mean shift is negative from the blank and positive from the stack with no layer, so the calculation doesn't show which way it moves a threshold.", "threshold_shift_of_all_cells_V": {"mean": -0.08, "standard_error": 0.066, "cells": 127, "mean_from_the_stack_with_no_layer": 0.192}, "r2SCAN": {"vacuum_step_hafnia_less_silica_eV": -1.693, "slab_gap_eV": 3.419, "highest_filled_state_shares": {"O": 0.95, "Si": 0.04, "Hf": 0.0, "In": 0.02, "Sc": 0.0}, "lowest_empty_state_shares": {"O": 0.55, "Si": 0.04, "Hf": 0.05, "In": 0.33, "Sc": 0.02}, "threshold_shift_V": 0.639, "largest_force_left_eV_per_angstrom": 0.12, "dopants": {"In": {"effective_coordination_number": 4.27, "oxygen_bond_angstrom": 2.084, "share_of_its_oxygens_on_Si": 0.5, "share_of_its_oxygens_on_Hf": 0.5}, "Sc": {"effective_coordination_number": 5.05, "oxygen_bond_angstrom": 2.068, "share_of_its_oxygens_on_Si": 0.31, "share_of_its_oxygens_on_Hf": 0.69}}, "Si_O_Si_bridges": 41, "oxygens_on_one_Si": 14, "O_O_bonds": 0}, "structure_from_the_learned_potentials": {"cell_angstrom": [10.5, 10.5, 29.0], "elements": "O Si O O O Si Si Si Si O O Si O O Si O O Si O O O Si O O O O O Si Si Si O O O O O Si O Si O Si O O O Si Si O O O Si Si O O Si O Si O O O O O O Si O O Si O O O O O O Si Hf O O Hf O Hf O Hf O O Hf O Hf O O O O O Hf Hf Hf O O Hf O O O Hf O Hf O Hf O O O O Hf Hf Hf Hf O Hf O O O Hf O O O O O Hf O Hf O O O O Hf O O O O Hf O O O O O Hf O O O In Sc O O Sc O O O In In In O O Sc O O Sc O O", "tags": "00010110100001111010110111100011010001011100000110011110100001100101011122221121112222111111222122112222111122111222211221212211111221112122221111111111111111111111", "positions_angstrom": [[9.705, 2.914, 5.305], [5.353, 4.503, 6.715], [2.316, 9.972, 5.829], [1.061, 8.158, 16.726], [0.91, 6.389, 7.645], [2.609, 8.423, 16.379], [7.45, 0.588, 15.372], [0.956, 6.766, 6.046], [1.878, 10.109, 12.076], [6.154, 0.969, 7.911], [7.594, 1.298, 5.743], [10.492, 2.656, 8.455], [0.578, 3.699, 7.359], [7.361, 9.098, 9.61], [4.922, 2.683, 10.865], [1.448, 7.204, 10.005], [1.834, 10.18, 10.434], [9.18, 1.547, 6.081], [5.059, 10.122, 10.2], [6.654, 5.392, 6.336], [4.601, 5.049, 15.141], [4.947, 10.469, 11.788], [1.204, 1.643, 8.833], [1.08, 1.752, 16.144], [10.042, 3.595, 14.509], [9.031, 2.83, 12.073], [6.092, 3.8, 10.655], [7.882, 5.614, 7.341], [3.874, 9.891, 6.366], [2.011, 6.292, 8.831], [0.886, 6.151, 14.036], [6.568, 6.346, 10.035], [5.508, 2.968, 6.198], [3.648, 3.425, 11.513], [10.183, 0.298, 5.732], [0.75, 9.684, 6.295], [4.953, 0.424, 5.663], [7.658, 7.482, 9.539], [9.308, 1.839, 7.68], [2.451, 4.415, 11.1], [9.804, 10.422, 9.886], [1.112, 3.679, 11.714], [0.666, 5.363, 5.223], [6.073, 1.426, 6.345], [3.725, 6.947, 6.528], [9.153, 5.271, 6.497], [5.13, 4.514, 8.336], [2.307, 4.8, 9.535], [10.007, 3.825, 11.314], [10.303, 4.247, 6.038], [4.221, 5.457, 6.071], [9.968, 3.511, 9.726], [0.823, 0.089, 9.269], [8.42, 9.861, 11.996], [6.33, 4.814, 9.429], [3.804, 10.355, 7.93], [9.664, 5.395, 11.803], [2.442, 7.147, 5.592], [4.506, 8.368, 6.291], [0.769, 9.697, 7.928], [0.193, 8.203, 5.829], [8.74, 9.397, 10.49], [5.908, 9.541, 12.672], [7.91, 7.113, 7.992], [4.909, 0.551, 8.88], [3.476, 10.273, 12.393], [7.689, 4.542, 8.563], [4.44, 1.995, 9.489], [3.37, 6.848, 8.125], [5.419, 1.546, 11.899], [9.057, 7.739, 10.445], [7.42, 9.13, 13.068], [0.938, 6.535, 23.339], [0.93, 2.532, 21.771], [0.938, 5.058, 21.955], [4.436, 1.281, 23.351], [8.162, 1.435, 18.689], [4.435, 8.475, 19.52], [2.688, 5.384, 23.771], [1.86, 1.014, 19.676], [6.517, 8.626, 20.011], [1.255, 8.752, 12.645], [6.186, 3.944, 22.245], [6.188, 0.132, 23.777], [0.934, 1.277, 23.35], [7.934, 10.311, 21.957], [6.189, 6.729, 16.592], [2.481, 4.207, 20.055], [4.155, 4.303, 17.678], [9.114, 6.158, 15.536], [4.383, 6.195, 16.878], [4.385, 4.549, 19.599], [7.936, 6.533, 23.342], [4.433, 7.781, 21.763], [0.936, 10.313, 21.949], [7.81, 5.736, 17.01], [2.685, 2.574, 23.725], [7.931, 2.534, 21.765], [3.2, 7.195, 15.455], [10.053, 1.378, 17.349], [6.189, 7.824, 23.719], [7.935, 1.282, 23.349], [4.437, 10.309, 21.962], [2.686, 3.942, 22.249], [9.498, 3.966, 20.153], [9.14, 10.026, 17.263], [9.508, 4.196, 17.554], [7.583, 5.558, 19.024], [6.186, 9.196, 22.247], [9.685, 9.198, 22.235], [10.274, 8.627, 18.164], [0.33, 5.044, 15.599], [6.935, 3.872, 17.149], [4.437, 6.528, 23.346], [2.68, 7.826, 23.716], [9.678, 2.578, 23.727], [7.932, 7.784, 21.756], [0.527, 4.653, 19.021], [4.691, 6.42, 19.164], [9.687, 5.389, 23.769], [4.435, 5.057, 21.956], [2.13, 3.869, 14.944], [9.686, 7.829, 23.706], [7.366, 9.977, 18.45], [4.433, 2.53, 21.766], [2.685, 9.195, 22.241], [3.217, 1.501, 18.393], [1.552, 4.919, 17.267], [0.751, 2.494, 18.735], [8.178, 7.934, 17.978], [8.288, 7.193, 19.867], [9.687, 0.134, 23.767], [6.186, 5.382, 23.769], [10.219, 6.616, 19.094], [2.812, 9.548, 20.109], [7.864, 3.424, 19.076], [2.682, 0.132, 23.77], [7.272, 4.347, 14.259], [7.936, 5.061, 21.954], [0.938, 7.783, 21.752], [6.183, 2.575, 23.72], [9.684, 3.946, 22.25], [6.12, 3.674, 20.086], [3.5, 7.979, 17.73], [6.629, 1.729, 14.548], [1.179, 2.258, 14.071], [8.344, 2.733, 13.889], [8.819, 1.462, 15.638], [5.263, 10.047, 18.574], [2.624, 2.999, 16.891], [0.726, 10.461, 18.501], [4.253, 2.188, 15.999], [6.559, 0.149, 16.655], [0.791, 6.945, 11.9], [8.443, 5.857, 13.503], [2.972, 5.607, 14.019], [3.096, 9.878, 15.984], [1.083, 0.86, 12.722], [5.756, 3.443, 15.503], [9.372, 9.032, 20.005], [7.559, 7.555, 13.039], [4.391, 0.475, 16.958], [7.782, 9.773, 14.507], [2.714, 5.762, 11.993]]}, "structure_after_r2SCAN": {"cell_angstrom": [10.5, 10.5, 29.0], "elements": "O Si O O O Si Si Si Si O O Si O O Si O O Si O O O Si O O O O O Si Si Si O O O O O Si O Si O Si O O O Si Si O O O Si Si O O Si O Si O O O O O O Si O O Si O O O O O O Si Hf O O Hf O Hf O Hf O O Hf O Hf O O O O O Hf Hf Hf O O Hf O O O Hf O Hf O Hf O O O O Hf Hf Hf Hf O Hf O O O Hf O O O O O Hf O Hf O O O O Hf O O O O Hf O O O O O Hf O O O In Sc O O Sc O O O In In In O O Sc O O Sc O O", "tags": "00010110100001111010110111100011010001011100000110011110100001100101011122221121112222111111222122112222111122111222211221212211111221112122221111111111111111111111", "positions_angstrom": [[9.705, 2.914, 5.305], [5.353, 4.503, 6.715], [2.316, 9.972, 5.829], [1.088, 8.149, 16.644], [0.91, 6.389, 7.645], [2.634, 8.402, 16.284], [7.484, 0.529, 15.333], [0.956, 6.766, 6.046], [1.895, 10.069, 12.027], [6.154, 0.969, 7.911], [7.594, 1.298, 5.743], [10.492, 2.656, 8.455], [0.578, 3.699, 7.359], [7.394, 9.08, 9.639], [4.902, 2.668, 10.86], [1.449, 7.197, 10.004], [1.884, 10.151, 10.388], [9.18, 1.547, 6.081], [5.093, 10.114, 10.186], [6.654, 5.392, 6.336], [4.614, 5.006, 15.089], [4.952, 10.435, 11.776], [1.204, 1.643, 8.833], [1.097, 1.717, 16.084], [10.048, 3.539, 14.445], [9.066, 2.745, 12.021], [6.088, 3.771, 10.646], [7.882, 5.614, 7.341], [3.874, 9.891, 6.366], [2.011, 6.292, 8.831], [0.887, 6.116, 13.994], [6.59, 6.329, 10.047], [5.508, 2.968, 6.198], [3.64, 3.432, 11.499], [10.183, 0.298, 5.732], [0.75, 9.684, 6.295], [4.953, 0.424, 5.663], [7.681, 7.464, 9.546], [9.308, 1.839, 7.68], [2.44, 4.412, 11.072], [9.835, 10.409, 9.903], [1.111, 3.67, 11.69], [0.666, 5.363, 5.223], [6.073, 1.426, 6.345], [3.725, 6.947, 6.528], [9.153, 5.271, 6.497], [5.13, 4.514, 8.336], [2.298, 4.792, 9.508], [10.008, 3.791, 11.292], [10.303, 4.247, 6.038], [4.221, 5.457, 6.071], [9.959, 3.522, 9.702], [0.843, 0.084, 9.262], [8.465, 9.818, 12.013], [6.332, 4.8, 9.43], [3.804, 10.355, 7.93], [9.637, 5.343, 11.781], [2.442, 7.147, 5.592], [4.506, 8.368, 6.291], [0.769, 9.697, 7.928], [0.193, 8.203, 5.829], [8.781, 9.372, 10.502], [5.94, 9.537, 12.658], [7.91, 7.113, 7.992], [4.909, 0.551, 8.88], [3.491, 10.156, 12.373], [7.689, 4.542, 8.563], [4.416, 1.982, 9.488], [3.37, 6.848, 8.125], [5.366, 1.526, 11.904], [9.098, 7.712, 10.439], [7.436, 9.088, 13.052], [0.976, 6.423, 23.261], [0.967, 2.421, 21.693], [0.976, 4.946, 21.877], [4.474, 1.169, 23.274], [8.193, 1.384, 18.633], [4.462, 8.434, 19.437], [2.725, 5.272, 23.693], [1.889, 0.946, 19.607], [6.557, 8.573, 19.946], [1.189, 8.751, 12.593], [6.223, 3.832, 22.167], [6.226, 0.021, 23.7], [0.972, 1.166, 23.273], [7.972, 10.199, 21.879], [6.185, 6.684, 16.537], [2.52, 4.141, 19.979], [4.173, 4.26, 17.617], [9.107, 6.07, 15.477], [4.379, 6.15, 16.814], [4.422, 4.51, 19.528], [7.974, 6.422, 23.264], [4.47, 7.67, 21.686], [0.974, 10.201, 21.872], [7.798, 5.702, 16.958], [2.722, 2.463, 23.648], [7.969, 2.422, 21.688], [3.216, 7.163, 15.378], [10.075, 1.342, 17.294], [6.226, 7.712, 23.641], [7.973, 1.17, 23.272], [4.475, 10.197, 21.885], [2.724, 3.83, 22.172], [9.535, 3.893, 20.088], [9.154, 9.988, 17.208], [9.516, 4.076, 17.524], [7.612, 5.503, 18.961], [6.223, 9.084, 22.169], [9.723, 9.087, 22.158], [10.29, 8.583, 18.078], [0.34, 4.986, 15.528], [6.948, 3.84, 17.056], [4.474, 6.417, 23.268], [2.717, 7.715, 23.639], [9.716, 2.466, 23.65], [7.969, 7.672, 21.679], [0.56, 4.582, 18.962], [4.699, 6.379, 19.088], [9.725, 5.277, 23.691], [4.473, 4.946, 21.878], [2.15, 3.832, 14.886], [9.724, 7.717, 23.629], [7.387, 9.942, 18.393], [4.47, 2.418, 21.688], [2.722, 9.083, 22.164], [3.24, 1.421, 18.315], [1.564, 4.868, 17.2], [0.816, 2.448, 18.66], [8.187, 7.902, 17.91], [8.322, 7.139, 19.782], [9.725, 0.022, 23.689], [6.224, 5.27, 23.692], [10.228, 6.544, 18.964], [2.843, 9.494, 20.039], [7.905, 3.374, 18.989], [2.719, 0.02, 23.692], [7.256, 4.26, 14.146], [7.973, 4.949, 21.876], [0.976, 7.671, 21.675], [6.221, 2.463, 23.643], [9.722, 3.834, 22.172], [6.155, 3.62, 20.004], [3.527, 7.969, 17.638], [6.654, 1.648, 14.494], [1.192, 2.219, 14.018], [8.354, 2.657, 13.822], [8.846, 1.408, 15.588], [5.281, 10.004, 18.512], [2.64, 2.947, 16.842], [0.742, 10.409, 18.445], [4.269, 2.152, 15.943], [6.589, 0.126, 16.619], [0.756, 6.922, 11.881], [8.405, 5.8, 13.455], [2.987, 5.574, 13.958], [3.12, 9.855, 15.882], [1.148, 0.871, 12.621], [5.766, 3.388, 15.417], [9.444, 8.938, 19.955], [7.54, 7.509, 12.996], [4.422, 0.427, 16.882], [7.802, 9.688, 14.509], [2.698, 5.761, 11.952]]}, "run_times": ["melt and quench of 2 cells with the learned potential PET-MAD, 64 runs (164 atoms): 2,557 to 7,213 s each on 4 vCPUs (AMD EPYC, Intel Xeon).", "r²SCAN relaxation, 128 runs (164 atoms): 101 to 719 s each on 16 vCPUs (AMD EPYC, Intel Xeon).", "HSE06 single point, 4 runs (164 atoms): 594 to 761 s each on 16 vCPUs (AMD EPYC, Intel Xeon)."]}